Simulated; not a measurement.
{"formula": "Ca3AsN", "space_group": "Pnma", "property": "point defect", "of": {"defect": "interstitial N"}, "method": {"name": "HSE06 supercell at one k-point, with the atoms held where r²SCAN left them after a search in PBEsol, and corrected for its size", "program": "VASP 6.6.1, with our DFT code for the band gap and the permittivities, and pydefect 0.10.1 for the correction"}, "notes": ["Charges from +3 to −3 were calculated, in a supercell of 60 atoms whose images lie 9.5 Å apart. There, at one mean-value k-point, away from Γ, VASP relaxed 24 defect structures with PBEsol, and then, with r²SCAN, the best at each charge that the defect held. A relaxation stops, often at its first step in the second functional, once it is predicted to gain under 4 meV more in the first or 8 meV in the second, and that gain is counted. One that runs out of steps may have up to 50 meV left. The size correction (after Kumagai and Oba) uses a static permittivity of 23 to 26 by axis.", "Each charge's spin was chosen at a k-point that splits degenerate levels, and in PBEsol unless another came close there, so a higher one may be the true one. Only its likeliest places were calculated, so a lower one may have been missed. Only the nearest neighbours are listed, so longer bonds may be left out.", "The remaining notes are on the crystal's structure and ground state.", "The gap in r²SCAN is typically 20 to 30% too narrow, by our tests."], "caution": "Some of these results are doubtful; see the notes after them.", "values": {"host_band_gap_eV": 1.7, "stable_charges": [1, -1], "further_charges_may_be_stable": true, "transition_levels": [{"charges": "+1/-1", "above_valence_band_eV": 0.41, "below_conduction_band_eV": 1.29}]}, "structure": {"cell": {"a": 6.699, "b": 9.502, "c": 6.701}, "sites": [["Ca", "4c", 0.0062, 0.25, 0.0396], ["Ca", "8d", 0.2186, 0.0204, 0.7186], ["As", "4c", 0.4834, 0.25, -0.0019], ["N", "4a", 0, 0, 0]], "relaxed_in": "r²SCAN", "starting_structure": "a measured one from the Crystallography Open Database"}, "ground_state": {"method": "r²SCAN", "program": "our DFT code", "energy_above_hull_meV_per_atom": 0, "magnetic_order": "none"}, "notes_on_the_results": {"notes": ["VASP then ran HSE06 on five of the defect's structures and on the perfect cell, with the atoms held. Those are the states that were stable in r²SCAN or might become so, and the hybrid hasn't tested any other charge. The valence-band top is the perfect cell's highest level, moved by r²SCAN's step from its k-point to the true top, and the gap of 1.7 eV is HSE06's by our DFT code.", "As the Fermi level rises through the gap, the defect's charge goes from +1 to −1. (+1/−1) lies 0.41 eV above the valence-band top and 1.29 eV below the conduction-band bottom. It takes more than one electron at once, but there the charge 0 lies 0.08 eV higher, so near that a negative U isn't shown.", "Counting from the valence-band top, the study from r²SCAN's energies, in the same gap, has (+1/−1) at 0.29 eV.", "At a charge of −1, it has 1 As at 1.93 Å and 1 Ca at 2.30 Å. At a charge of +1, with two unpaired electrons and 80% of the atoms' spin on two N, it has 1 N at 1.25 Å.", "At a charge of +2, HSE06 leaves a force of 1.5 eV/Å, net of any in the perfect cell, on an atom of a localised state that misses being stable by 0.34 eV, so that state might gain up to some tenths of an eV by relaxing.", "At a charge of +3 at least one starting structure didn't settle, or rearranged the whole cell, and is left out."], "on_the_method": {"known_error": "This sort of defect wasn't checked systematically, but donors' levels deeper than 0.1 eV were 0.3 eV from measured ones on average, and anion vacancies' 0.5 eV."}}, "run_times": {"this_property": ["Our DFT code, r²SCAN single point (20 atoms, 24 k-points): 12 s on 4 vCPUs (Intel Xeon).", "Our DFT code, HSE06 single point (20 atoms, 32 k-points): 69 s on 32 vCPUs (Intel Xeon).", "Our DFT code, r²SCAN single point with band energies (20 atoms, 54 k-points, bands at 4 k-points): 23 s on 4 vCPUs (Intel Xeon).", "Our DFT code, r²SCAN DFPT Γ-point phonons, permittivity and Born charges with their ground state (20 atoms, 72 k-points, further k-points of its own for the field's response): 3.4 min on 16 vCPUs (AMD EPYC).", "pydefect, finite-size charge corrections, 35 runs: 2 to 4 s each on 4 vCPUs, summing to 90 s.", "Its runs, timed or not, include those on the perfect crystal, and the semilocal search for the defect's structures."]}}